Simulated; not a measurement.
{"material": "amorphous Zr₅₄Hf₄₆ oxide", "nominal_atomic_percent": {"Hf": 15.33, "O": 66.67, "Zr": 18.0}, "how_its_cells_were_made": "The learned potential PET-MAD-S 1.6 cooled 6 melts of about 100 atoms (starting temperature 4100 to 4500 K) at 91 to 300 K/ps, with its pressure corrected to DFT's, to 45% of their starting temperature, and then to 300 K in a few ps. VASP, in r²SCAN+rVV10 without spin, then relaxed each glass's atoms and volume at 0 K. Springs kept the hot anions from pairing. So fast a quench leaves more disorder than a real glass has, and the composition may really crystallise or unmix.", "cell": "Number 4 of 6. One cell's values scatter about the glass's.", "atoms_in_the_cell": {"Hf": 15, "O": 66, "Zr": 18}, "structure": {"method": "A learned potential's quench, last relaxed in r²SCAN+rVV10 by our DFT code.", "cubic_cell_side_angstrom": 10.776, "positions_angstrom": {"Hf": [[1.59, 9.84, 6.93], [0.78, 3.5, 1.96], [3.19, 5.73, 1.54], [5.88, 5.67, 5.98], [7.55, 8.47, 6.13], [6.05, 1.05, 2.17], [4.2, 0.31, 5.37], [2.31, 5.2, 5.2], [6.26, 8.7, 3.28], [1.48, 2.05, 4.98], [4.57, 3.39, 3.83], [4.83, 5.14, 9.1], [6.13, 2.21, 8.35], [3.74, 8.95, 1.14], [6.51, 10.42, 10.16]], "O": [[4.98, 10.04, 2.53], [1.21, 5.64, 1.94], [0.87, 6.04, 9.76], [9.67, 4.31, 2.34], [0.18, 0.05, 8.01], [2.05, 8.93, 2.53], [7.27, 3.29, 9.76], [10.68, 2.21, 6.06], [4.47, 2.51, 2.05], [0.85, 9.77, 5.02], [4.8, 5.32, 0.39], [3.28, 3.2, 5.32], [9.96, 7.72, 10.26], [6.06, 9.8, 5.14], [3.64, 5.15, 3.4], [5.08, 8.98, 10.42], [7.33, 6.61, 7.04], [7.7, 2.48, 6.89], [7.68, 0.71, 8.88], [7.51, 2.5, 2.12], [8.52, 5.72, 0.07], [7.94, 8.92, 9.86], [9.23, 8.16, 7.57], [4.58, 3.08, 9.47], [2.83, 0.84, 3.81], [2.55, 9.28, 8.77], [8.56, 2.26, 4.36], [5.5, 1.28, 6.55], [5.07, 0.35, 8.81], [1.11, 7.71, 7.26], [4.91, 7.43, 2.14], [9.4, 7.88, 5.01], [2.48, 0.86, 6.38], [9.11, 4.93, 5.33], [7.68, 10.74, 1.07], [2.87, 5.13, 8.68], [6.24, 4.28, 4.57], [5.55, 1.55, 4.13], [10.09, 10.43, 10.31], [1.92, 2.43, 9.39], [10.18, 2.81, 8.65], [10.68, 4.04, 0.04], [8.45, 10.38, 6.36], [0.3, 1.66, 3.25], [1.35, 3.83, 3.91], [7.61, 10.71, 3.49], [2.79, 7.37, 0.28], [10.32, 10.15, 2.35], [9.6, 1.93, 0.8], [5.77, 4.32, 7.51], [6.47, 6.39, 9.64], [3.66, 9.41, 6.36], [1.37, 1.71, 0.96], [7.11, 4.95, 2.04], [3.0, 0.01, 0.8], [5.45, 1.14, 0.3], [6.5, 7.29, 4.71], [7.46, 8.09, 1.79], [3.97, 5.98, 5.93], [9.57, 5.43, 8.0], [1.01, 6.69, 4.74], [6.54, 9.02, 7.77], [10.08, 7.61, 2.07], [0.94, 4.79, 6.73], [4.26, 7.16, 8.46], [2.62, 3.88, 0.92]], "Zr": [[9.42, 3.45, 6.83], [3.5, 2.11, 0.13], [0.16, 1.47, 9.96], [7.26, 0.95, 5.44], [10.33, 6.6, 6.39], [8.39, 3.62, 0.5], [10.48, 6.15, 0.66], [2.28, 7.25, 8.95], [0.27, 8.3, 3.75], [9.18, 9.07, 0.83], [8.19, 4.15, 3.68], [6.49, 6.43, 0.92], [9.1, 10.09, 8.38], [1.6, 0.14, 2.36], [1.03, 4.25, 8.88], [8.32, 6.85, 8.97], [9.11, 1.08, 2.62], [4.59, 9.2, 8.2]]}}, "density": {"method": "The volume that VASP's r²SCAN+rVV10 gave after the learned potential's quench.", "known_error": "It was 4% from the measured density (root mean square) in 45 oxide glasses and dense films.", "g_per_cm3": 7.13}, "thermal_conductivity": {"method": "Calculated by the harmonic theory of Allen and Feldman, in r²SCAN+rVV10 without spin, by our plane-wave PAW DFT code. That relaxed the cell's atoms again at its volume, to 0.003 eV/Å, and found its force constants by perturbation theory, at 500 eV and Γ. They were interpolated to 4×4×4 wavevectors, with the long-ranged forces of the Born charges. A mode's diffusivity sums its couplings to the others by the heat flux, and we gave that sum's delta function a Gaussian's standard deviation of 1.1 meV, which is four spacings of the lower half of the modes. The modes have Bose–Einstein statistics, and the structure is frozen at every temperature. Anharmonicity, the long free paths of sound waves, any electrons' heat and a film's interfaces are left out.", "known_error": "It usually reads low, and it failed its check on films. For about 55 bulk oxide glasses at room temperature, it gave a median 0.8 of the measured value, and 0.65 to 1.1 for eight in ten. About a quarter of those were measured as diffusivities, which we multiplied by our own heat capacities. For 19 oxide and nitride films the median was 0.8 too, but that range was 0.5 to 1.6, and it predicted the changes between one laboratory's films no better than assuming none. In–Zn and In–Ga–Zn oxides read 0.45 to 0.75, and no oxide of Hf or Zr could be checked. Other temperatures are nearly unchecked, and the cold values can be much lower still, as Si₃N₄'s was at 100 K.", "at_300_k_w_per_m_k": 0.887, "along_x_y_and_z_at_300_k_w_per_m_k": [0.864, 0.879, 0.918], "by_temperature_w_per_m_k": {"100 K": 0.417, "150 K": 0.595, "200 K": 0.726, "250 K": 0.82, "300 K": 0.887, "400 K": 0.97, "500 K": 1.02, "600 K": 1.04}}, "dielectric_response": {"method": "Perturbation theory in r²SCAN+rVV10 by our DFT code, on a shifted 2×2×2 mesh, with the ions' part from the harmonic modes at Γ. One soft mode can dominate that part in a cell.", "known_error": "These weren't themselves checked against measurements. In 356 oxide cells both constants were a median 2% above those of a method in VASP, whose static constant erred by about 25% against measured oxides. That one was 1.6 to 1.8 times too high for five of nine films with much La or Zr, and only 0.4 to 0.6 of the four highest measured constants, those of Nb₂O₅, SrTa₂O₆, LaLuO₃ and a bismuth borate.", "electronic_dielectric_constant": 4.5, "static_dielectric_constant": 19.5, "mean_born_charges_e": {"Hf": 5.03, "O": -2.54, "Zr": 5.1}}, "notes_on_the_results": {"remarks": ["2 of the 6 melts showed Bragg peaks at first, and ended amorphous only when cooled again, faster."]}, "run_times": ["r²SCAN+rVV10 relaxation, perturbation theory with a field and Allen–Feldman sums in our DFT code (99 atoms): 796 s on 16 vCPUs (AMD EPYC)."]}